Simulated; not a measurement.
{"formula": "Ca11Bi10", "space_group": "I4/mmm", "property": "surface energy and work function", "of": {"face": "(1 1 0)", "termination": "half a plane of Bi, with 2 Bi at 0.79 Å and Ca4Bi2 at 1.35 Å beneath it as cut"}, "method": {"name": "r²SCAN+rVV10 on a slab", "program": "dft", "known_error": "In our r²SCAN tests, work functions were 0.2 eV too low on average and up to 0.7 (37 faces of 16 crystals), and five elements' mean surface energies within 21% of measurement; compounds' are untested."}, "notes": ["The surface stress is rough: in our test on one face of a metal, it went from 0.8 to 1.9 N/m with the mesh and the thickness.", "The cut leaves half of one plane on each side, and a face that ends in a whole plane can have very different values.", "The slab is bare and stoichiometric. A learned potential (PET-OMat) chose its cut and starting positions, from which r²SCAN+rVV10 relaxed it, with its middle held. A reconstruction may have been missed, and no other thickness was tried.", "The values leave out spin–orbit coupling."], "caution": "Some of these results are doubtful; see the notes after them.", "values": {"surface_energy_J_per_m2": 0.75, "work_function_eV": 4.45, "tensile_surface_stress_averaged_over_directions_N_per_m": 0.9, "outer_atoms_move_out_from_slab_middle_A": {"Bi": 0.1}}, "structure": {"cell": {"a": 12.224, "c": 17.661}, "sites": [["Ca", "4e", 0, 0, 0.3354], ["Ca", "8h", 0.1618, 0.1618, 0], ["Ca", "16n", 0, 0.251, 0.1902], ["Ca", "16n", 0, 0.3414, 0.3968], ["Bi", "4d", 0, 0.5, 0.25], ["Bi", "4e", 0, 0, 0.1282], ["Bi", "8h", 0.3699, 0.3699, 0], ["Bi", "8i", 0.3473, 0, 0], ["Bi", "16m", 0.2046, 0.2046, 0.3269]], "relaxed_in": "r²SCAN+rVV10", "starting_structure": "a calculated one from the Materials Project", "slab": {"atoms": 84, "thickness_A": 17.3, "surface_cell": {"a": 12.36, "b": 12.36, "gamma": 91.2}}}, "ground_state": {"method": "r²SCAN+rVV10", "program": "dft", "energy_above_hull_meV_per_atom": 0, "magnetic_order": "none"}, "notes_on_the_results": {"notes": ["The cut breaks 17.0 Ca–Bi (3.22 to 3.66 Å), 7.9 Ca–Ca (3.88 to 3.92 Å) and 1.3 Bi–Bi (3.14 Å) bonds per nm², besides 2.6 Ca–Bi (3.83 Å) contacts, for the two new faces together.", "Another cut of this face gives 0.69 J/m², as the mean of its two sides.", "Another cut of this face, which the learned potential puts about as low or lower, wasn't calculated to the end or failed a check.", "The remaining notes are on the crystal's structure and ground state.", "Spin–orbit coupling takes the ground state's density of states at the Fermi level from 0.26 to 0.18 per eV per atom."]}, "run_times": {"this_property": ["The learned potential PET-OMat, first guess at the structure, which DFT may not use (42 atoms): 10 s on 4 vCPUs (AMD EPYC).", "The learned potential PET-OMat, screening and relaxations of candidate slabs, 4 runs: from 1.7 min (at most 112 atoms, 1 face) to 8.3 min (at most 161 atoms, 5 faces) on 16 vCPUs (AMD EPYC), summing to 18 min.", "r²SCAN+rVV10 relaxation in a fixed cell, 8 runs (84 atoms, 9 k-points, cell with vacuum): from 80 s (7 steps) to 4.8 min (6 steps) on 16 vCPUs (AMD EPYC), summing to 22 min.", "r²SCAN+rVV10 single point, 11 runs: from 97 s (42 atoms, 200 k-points) to 6.0 min (84 atoms, 25 k-points, cell with vacuum) on 16 vCPUs (AMD EPYC), summing to 32 min.", "Together these used 19 vCPU-hours.", "These runs were for 8 cuts of its faces together."]}}